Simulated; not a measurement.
{"formula": "LuRh2", "space_group": "Fd-3m", "property": "surface energy and work function", "of": {"face": "(1 1 1)", "terminations": ["half a plane of Lu, with Rh at 0.53 Å beneath it as cut", "half a plane of Lu, with 3 Rh at 1.61 Å beneath it as cut"]}, "method": {"name": "r²SCAN on a slab", "program": "dft", "known_error": "In our r²SCAN tests, work functions were 0.2 eV too low on average and up to 0.7 (37 faces of 16 crystals), and five elements' mean surface energies within 21% of measurement; compounds' are untested."}, "notes": ["The surface stress is rough: in our test on one face of a metal, it went from 0.8 to 1.9 N/m with the mesh and the thickness.", "The cut leaves half of one plane on each side, and a face that ends in a whole plane can have very different values.", "The cut breaks 37.8 Lu–Rh (3.07 Å), 12.6 Rh–Rh (2.62 Å) and 8.4 Lu–Lu (3.21 Å) bonds per nm², for the two new faces together.", "The slab's two sides differ, so its energy and stress are their means, and any pair of numbers is in the order of the terminations.", "The slab is bare and stoichiometric. A learned potential (PET-OMat) chose its cut and starting positions, from which r²SCAN relaxed it, with its middle held. A reconstruction may have been missed, and no other thickness was tried."], "values": {"mean_surface_energy_J_per_m2": 2.05, "work_function_eV": [3.7, 3.25], "mean_tensile_surface_stress_averaged_over_directions_N_per_m": 2.0, "outer_atoms_move_out_from_slab_middle_A": [{"Lu": -0.25}, {"Lu": -0.31}]}, "structure": {"origin_choice": 2, "cell": {"a": 7.415}, "sites": [["Lu", "8a", 0.125, 0.125, 0.125], ["Rh", "16d", 0.5, 0.5, 0.5]], "relaxed_in": "r²SCAN", "starting_structure": "a measured one from the Crystallography Open Database", "slab": {"atoms": 48, "thickness_A": 17.1, "surface_cell": {"a": 5.24, "b": 9.08, "gamma": 90.0}}}, "ground_state": {"method": "r²SCAN", "program": "dft", "energy_above_hull_meV_per_atom": 0, "magnetic_order": "none"}, "notes_on_the_results": {"notes": ["Another cut of this face gives 2.18 J/m², as the mean of its two sides.", "Another cut of this face gives 2.09 J/m²."]}, "run_times": {"this_property": ["The learned potential PET-OMat, first guess at the structure, which DFT may not use (6 atoms): 8 s on 4 vCPUs (AMD EPYC).", "The learned potential PET-OMat, screening and relaxations of candidate slabs, 3 runs (at most 112 atoms): from 37 s (1 face) to 2.6 min (7 faces) on 16 vCPUs, summing to 4.2 min.", "r²SCAN relaxation in a fixed cell, 8 runs (cell with vacuum): from 21 s (24 atoms, 49 k-points, 4 steps) to 3.0 min (60 atoms, 21 k-points, 6 steps) on 16 vCPUs, summing to 11 min.", "r²SCAN single point, 12 runs: from 27 s (12 atoms, 1,152 k-points) to 2.6 min (48 atoms, 66 k-points, cell with vacuum) on 16 vCPUs, summing to 17 min.", "r²SCAN single point, 3 runs (6 atoms): from 64 s (1,936 k-points) to 1.8 min (1,914 k-points) on 4 vCPUs (Intel Xeon), summing to 4.1 min.", "Together these used 8.8 vCPU-hours.", "These runs were for 8 cuts of its faces together."]}}